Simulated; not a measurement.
{"formula": "NiAsO3", "space_group": "P1", "property": "band gap and magnetic moments under pressure", "method": {"name": "r²SCAN+U (U = 2.4 eV on Ni), from cells of slightly less and more volume with the shape and atoms relaxed, at 0 K", "program": "dft", "known_error": "In our tests of r²SCAN on nine mostly stiff crystals without moments, the gap's dE/d ln V was on average 1.0 eV from the measured one and its dE/dP 7 meV per GPa, though a soft crystal's error per GPa can be many times that, and those tests say nothing of a magnet's slopes."}, "notes": ["The remaining notes are on the crystal's structure and ground state.", "In our tests on oxides of divalent Mn or Ni, the gap in r²SCAN with a U was mostly too narrow, by up to 1.8 eV.", "r²SCAN+U can choose the wrong magnetic order, or give one to a crystal that really has none."], "caution": "Some of these results are doubtful; see the notes after them.", "values": {"gap_slope_with_pressure_meV_per_GPa": 1.8, "gap_slope_with_log_volume_eV": -0.16, "least_direct_gap_slope_with_log_volume_eV": -1.44, "log_moment_slope_with_log_volume": 0.03, "hydrostatic_bulk_modulus_GPa": 89.5}, "structure": {"cell": {"a": 4.609, "b": 5.269, "c": 5.251, "alpha": 100.73, "beta": 96.08, "gamma": 103.76}, "sites": [["Ni", "1a", 0, 0, 0], ["Ni", "1a", 0.0898, 0.3214, 0.5608], ["As", "1a", 0.4008, 0.868, 0.562], ["As", "1a", 0.6367, 0.4897, 0.1022], ["O", "1a", 0.1748, 0.7313, 0.7636], ["O", "1a", 0.2086, 1.0015, 0.3584], ["O", "1a", 0.3166, 0.2761, 0.8984], ["O", "1a", 0.446, 0.562, 0.3995], ["O", "1a", 0.7516, 0.0569, 0.6884], ["O", "1a", 0.8124, 0.2702, 0.2226]], "relaxed_in": "r²SCAN+U (U = 2.4 eV on Ni)", "starting_structure": "a calculated one from the Open Quantum Materials Database"}, "ground_state": {"method": "r²SCAN+U", "program": "dft", "energy_above_hull_meV_per_atom": 55, "band_gap_eV": 3.16, "magnetic_order": "antiferromagnetic"}, "notes_on_the_results": {"notes": ["With 2% less and more volume (steps of 0.02 in ln V), and the shape and atoms relaxed, in the same magnetic order, the pressure changes by +1.90 and −1.69 GPa, which is a bulk modulus of 89.5 GPa. Each 1% of volume changes a by 0.19%, b by 0.44% and c by 0.36%, and the angles too.", "The r²SCAN+U gap changes by 0 meV when squeezed and by −6 meV when stretched, so dE/d ln V is −0.16 eV and dE/dP is 1.8 meV per GPa. The two sides differ, so that slope is rough.", "The least direct gap changes by +25 meV when squeezed and by −33 meV when stretched, so its dE/d ln V is −1.44 eV and its dE/dP is 16.1 meV per GPa.", "The integral of the spin density's size, which is 0.39 μB per atom, changes by −0.06% when squeezed and by +0.07% when stretched, so d ln m/d ln V is 0.03.", "A slope of under 1 eV in the volume is within the method's error, so even its sign is unsure."]}, "run_times": {"this_property": ["r²SCAN+U relaxation in a fixed cell, 9 runs (20 atoms, 168 k-points, spin-polarised): from 69 s (3 steps) to 2.8 min (6 steps) on 16 vCPUs (AMD EPYC), summing to 16 min.", "r²SCAN+U single point with band energies, 3 runs (20 atoms, 168 k-points, spin-polarised): from 47 s (bands at 74 k-points) to 61 s (bands at 82 k-points) on 16 vCPUs (AMD EPYC), summing to 2.6 min.", "Together these used 5.1 vCPU-hours."]}}